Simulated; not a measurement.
{"formula": "C6H5N3O4", "space_group": "P-1", "property": "relaxed structure and formation energy", "method": {"name": "r²SCAN+rVV10", "program": "dft", "known_error": "On molecular and organic crystals with hydrogen in our tests, none with a Hubbard U, it put 14 formation energies 0.1 eV per atom below their measured enthalpies, and made volumes 5% too small, on average. Its competing phases and elements may have used any of our builds. Put on one zero, their energies agreed within 0.13 meV per atom in nine of ten, but about one magnetic run in fifty ended in another state."}, "notes": ["The hull is built from a list of measured and predicted phases of these elements, in the same method. Most of those were relaxed by a learned potential and then loosely by DFT, which in a few left the potential's cell as it was.", "The formation energy leaves out zero-point energy, which matters with so much hydrogen, and in our tests those of compounds rich in N–H bonds lay 0.06 to 0.19 eV per atom below their measured enthalpies.", "The cohesive energy is relative to free atoms, and not to free molecules.", "An organic compound can lie far above the hull and still keep, since its bonds change only over high barriers.", "The groups are judged by their atoms' distances, and leave out bonds to metals.", "A label such as C1 counts that element's sites, in the structure's order.", "The formation energy is relative to graphite, H₂ molecules, O₂ molecules and N₂ molecules.", "Our list of phases has no other structure of this formula, so none was compared.", "In a crystal of molecules, the gap in r²SCAN+rVV10 was typically 35 to 45% narrower than by G₀W₀ in our tests."], "values": {"formation_energy_eV_per_atom": -0.099, "energy_above_hull_meV_per_atom": 564, "cohesive_energy_eV_per_atom": 4.75, "band_gap_eV": 2.46, "gap_is_direct": true, "least_direct_gap_eV": 2.46, "density_g_per_cm3": 1.75, "volume_Å3_per_atom": 9.66, "magnetic_order": "none", "covalent_groups_of_non_metals_per_formula_unit": {"C6H5N3O4": 1}, "dimensions_of_bonding": 0, "is_polar": false, "nearest_neighbours_Å": {"H–N": 1.02, "C–H": 1.08, "O–N": 1.22, "C–C": 1.38}, "neighbours": {"C1, C7, C8 and C11": "2 C at 1.39 to 1.40 Å and 1 N at 1.39 to 1.44 Å", "C2, C3, C4, C5, C6, C9, C10 and C12": "1 H at 1.08 Å and 2 C at 1.38 to 1.40 Å (C–C–C 119 to 120°)", "H1 and H9": "1 N at 1.02 to 1.03 Å, facing 1 O at 1.86 to 1.97 Å (N–H···O 169 to 172°)", "H2, H3, H4, H5, H6, H7, H8 and H10": "1 C at 1.08 Å", "O1, O2, O3, O4, O5, O6, O7 and O8": "1 N at 1.22 to 1.24 Å", "N1 and N6": "2 O at 1.22 to 1.24 Å (123° apart) and 1 C at 1.44 Å", "N2 and N5": "1 H at 1.02 to 1.03 Å, 1 N at 1.36 Å and 1 C at 1.39 Å (N–N–C 125 to 128°)", "N3 and N4": "2 O at 1.22 to 1.23 Å (125 to 126° apart) and 1 N at 1.36 Å"}, "lowest_mixture_of_other_formulas": [{"formula": "C3H3O3N3", "space_group": "C2/c", "share_of_atoms": 0.556, "formation_energy_eV_per_atom": -0.711, "structure_is_from": "the Materials Project"}, {"formula": "NH4HCO3", "space_group": "Pccn", "share_of_atoms": 0.278, "formation_energy_eV_per_atom": -0.965, "structure_is_from": "the Materials Project"}, {"formula": "C", "share_of_atoms": 0.167}], "energy_above_that_mixture_meV_per_atom": 564}, "measured": ["Measured at 85 K: a = 6.947 Å, b = 7.773 Å, c = 13.836 Å, α = 84.25°, β = 79.77° and γ = 81.27° (Zaleski et al., Acta Crystallographica B, 2002; COD 2103226). The relaxed volume is 4.0% smaller. In the measured cell, the relaxed fractional coordinates put every atom but H within 0.11 Å of its measured place, and every H within 0.22 Å. A measured place of H is often rough, above all where it was found with X-rays, which hardly see H and put it too near the atom that it is bonded to.", "Measured: volume 10.06 Å³/atom (85 K, diffraction)."], "structure": {"cell": {"a": 6.786, "b": 7.683, "c": 13.756, "alpha": 83.5, "beta": 79.36, "gamma": 82.21}, "sites": [["C", "2i", 0.1437, 0.0145, 0.28], ["C", "2i", 0.169, 0.9874, 0.3789], ["C", "2i", 0.1802, 0.8777, 0.2185], ["C", "2i", 0.2288, 0.8194, 0.4184], ["C", "2i", 0.2423, 0.7101, 0.2573], ["C", "2i", 0.2452, 0.3379, 0.7793], ["C", "2i", 0.26, 0.3266, 0.8802], ["C", "2i", 0.2633, 0.6801, 0.3574], ["C", "2i", 0.2832, 0.188, 0.7292], ["C", "2i", 0.3131, 0.1634, 0.9312], ["C", "2i", 0.3415, 0.0282, 0.7801], ["C", "2i", 0.3569, 0.0142, 0.8801], ["H", "2i", 0.1437, 0.5944, 0.8846], ["H", "2i", 0.1427, 0.0972, 0.4241], ["H", "2i", 0.1581, 0.9015, 0.1421], ["H", "2i", 0.2007, 0.4638, 0.7405], ["H", "2i", 0.2709, 0.6015, 0.2107], ["H", "2i", 0.2513, 0.7972, 0.4946], ["H", "2i", 0.2716, 0.1949, 0.6515], ["H", "2i", 0.3158, 0.1538, 1.0097], ["H", "2i", 0.3862, 0.4173, 0.3384], ["H", "2i", 0.395, 0.8862, 0.918], ["O", "2i", 0.009, 0.204, 0.1613], ["O", "2i", 0.0743, 0.3149, 0.2883], ["O", "2i", 0.184, 0.5143, 0.5482], ["O", "2i", 0.1984, 0.6804, 0.0279], ["O", "2i", 0.3166, 0.8753, 0.6495], ["O", "2i", 0.3242, 0.2661, 0.4899], ["O", "2i", 0.3384, 0.4132, 0.0619], ["O", "2i", 0.4767, 0.7389, 0.7639], ["N", "2i", 0.0729, 0.1894, 0.2413], ["N", "2i", 0.2088, 0.4858, 0.9228], ["N", "2i", 0.2527, 0.5265, 0.0092], ["N", "2i", 0.2746, 0.4263, 0.4815], ["N", "2i", 0.3318, 0.5076, 0.3891], ["N", "2i", 0.3807, 0.8715, 0.7273]], "relaxed_in": "r²SCAN+rVV10", "before_relaxation": {"source": "a measured one from the Crystallography Open Database", "space_group": "P-1", "cell": {"a": 6.947, "b": 7.773, "c": 13.836, "alpha": 84.25, "beta": 79.77, "gamma": 81.27}, "sites": [["C", "2i", 0.1477, 0.0138, 0.2814], ["C", "2i", 0.1761, 0.9912, 0.379], ["C", "2i", 0.1804, 0.8764, 0.2212], ["C", "2i", 0.2377, 0.8257, 0.4182], ["C", "2i", 0.2418, 0.711, 0.2605], ["C", "2i", 0.2463, 0.3362, 0.7797], ["C", "2i", 0.2581, 0.3264, 0.8801], ["C", "2i", 0.2681, 0.6855, 0.359], ["C", "2i", 0.2849, 0.1863, 0.7299], ["C", "2i", 0.3086, 0.166, 0.931], ["C", "2i", 0.3395, 0.0294, 0.7808], ["C", "2i", 0.352, 0.0168, 0.8803], ["H", "2i", 0.155, 0.5806, 0.8885], ["H", "2i", 0.157, 0.088, 0.4181], ["H", "2i", 0.16, 0.897, 0.1552], ["H", "2i", 0.217, 0.445, 0.7434], ["H", "2i", 0.262, 0.616, 0.2209], ["H", "2i", 0.262, 0.804, 0.4836], ["H", "2i", 0.279, 0.191, 0.6593], ["H", "2i", 0.309, 0.16, 0.999], ["H", "2i", 0.383, 0.4344, 0.3501], ["H", "2i", 0.383, 0.906, 0.9143], ["O", "2i", 0.0117, 0.2008, 0.163], ["O", "2i", 0.0811, 0.3138, 0.2874], ["O", "2i", 0.1786, 0.5274, 0.5462], ["O", "2i", 0.2014, 0.6809, 0.0266], ["O", "2i", 0.3181, 0.8741, 0.6502], ["O", "2i", 0.3203, 0.2782, 0.4919], ["O", "2i", 0.3375, 0.4148, 0.0599], ["O", "2i", 0.4727, 0.7403, 0.7649], ["N", "2i", 0.077, 0.1881, 0.2417], ["N", "2i", 0.2044, 0.486, 0.9232], ["N", "2i", 0.2526, 0.5273, 0.0082], ["N", "2i", 0.273, 0.4371, 0.4821], ["N", "2i", 0.34, 0.5144, 0.3918], ["N", "2i", 0.3795, 0.8712, 0.728]]}}, "notes_on_the_results": {"notes": ["DFT reaches this structure both by itself and after a learned potential has taken the relaxation's first steps. No distortion of lower symmetry was looked for, except any that an order of spins or orbitals brings, so the crystal may be unstable against one.", "The strongest bonds, judged by their lengths, form separate C₆H₅O₄N₃ groups, and the shortest contact between those is H–O at 1.86 Å. Between atoms other than H it is O–N at 2.85 Å.", "No moments survive from a start with parallel spins.", "The band gap is direct, at the zone-boundary point k = (0.5, 0.5, 0). Here k is in the reciprocal axes of the conventional cell."]}, "run_times": {"relaxation_and_ground_state": ["The learned potential PET-MAD, first guess at the structure, which DFT may not use (72 atoms): 34 s on 4 vCPUs (Intel Xeon).", "r²SCAN+rVV10 single point, 2 runs (72 atoms, 18 k-points, spin-polarised): 3 s each on one H100 GPU.", "r²SCAN+rVV10 relaxation (72 atoms, 18 k-points, 13 steps): 8 s on one H100 GPU.", "r²SCAN+rVV10 relaxation, 3 runs (72 atoms): from 14 s (18 k-points, 2 steps) to 48 s (12 k-points, 15 steps) on 16 vCPUs (Intel Xeon), summing to 1.7 min.", "r²SCAN+rVV10 single point with band energies (72 atoms, 18 k-points, bands at 94 k-points): 4 s on one H100 GPU.", "r²SCAN+rVV10 single point with band energies (72 atoms, 18 k-points, bands at 8 k-points): 13 s on 16 vCPUs (AMD EPYC).", "Together these used 33 vCPU-minutes and 18 s of an H100."]}}